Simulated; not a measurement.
{"formula": "Cr3Al4", "space_group": "I4/mmm", "property": "surface energy and work function", "of": {"face": "(0 0 1)", "terminations": ["Al, with Cr at 1.48 Å and Cr at 2.80 Å beneath it as cut", "Al, with Cr at 1.46 Å and Al at 2.91 Å beneath it as cut"]}, "method": {"name": "r²SCAN on a slab", "program": "dft", "known_error": "In our r²SCAN tests on four faces of Fe and Ni, work functions were 0.25 to 1.0 eV too low, and Fe's mean surface energy matched measurement; other magnets' are untested."}, "notes": ["The slab was started in the crystal's magnetic order, and no other was tried at the face.", "The surface stress is rough: in our test on one face of a metal, it went from 0.8 to 1.9 N/m with the mesh and the thickness.", "The moments are sizes, for each element's outermost atoms, however deep those lie. Each is within a sphere whose radius is about 0.4 of its atom's shortest bond, so a change in that bond at the face changes the value by that alone.", "The cut breaks 43.5 Al–Al (2.72 Å) and 10.9 Cr–Al (3.13 Å) bonds per nm², for the two new faces together.", "The slab's two sides differ, so its energy and stress are their means, and any pair of numbers is in the order of the terminations.", "The slab is bare and stoichiometric. A learned potential (PET-OMat) chose its cut and starting positions, from which r²SCAN relaxed it, with its middle held. A reconstruction may have been missed, and no other thickness was tried.", "The remaining notes are on the crystal's structure and ground state.", "r²SCAN puts the magnetic metals Cr, Fe and Co too low in energy beside many of their compounds, so one that has been made can seem unstable, most of all where that element is among its competing phases.", "r²SCAN can give a metal moments that are too large, or that the real one lacks, and can choose the wrong order."], "structure": {"cell": {"a": 3.032, "c": 21.044}, "sites": [["Cr", "2a", 0, 0, 0], ["Cr", "4e", 0, 0, 0.2814], ["Al", "4e", 0, 0, 0.1485], ["Al", "4e", 0, 0, 0.4308]], "relaxed_in": "r²SCAN", "starting_structure": "a calculated one from the Alexandria database", "slab": {"atoms": 14, "thickness_A": 21.0, "surface_cell": {"a": 3.03, "b": 3.03, "gamma": 90.0}}}, "values": {"mean_surface_energy_J_per_m2": 1.23, "work_function_eV": [3.28, 3.16], "mean_tensile_surface_stress_averaged_over_directions_N_per_m": 1.7, "outer_atoms_move_out_from_slab_middle_A": [{"Al": -0.04}, {"Al": -0.09}], "moment_within_spheres_of_topmost_atoms_μB": [{"Cr": 2.15}, {"Cr": 2.21}], "their_moment_within_spheres_in_the_crystal_μB": [{"Cr": 2.1}, {"Cr": 2.3}]}, "ground_state": {"method": "r²SCAN", "program": "dft", "energy_above_hull_meV_per_atom": 115, "magnetic_order": "antiferromagnetic"}, "run_times": {"this_property": ["The learned potential PET-OMat, first guess at the structure, which DFT may not use (14 atoms): 11 s on 4 vCPUs (AMD EPYC).", "The learned potential PET-OMat, screening and relaxations of candidate slabs, 4 runs: from 50 s (at most 96 atoms, 1 face) to 2.2 min (at most 96 atoms, 11 faces) on 16 vCPUs (AMD EPYC), summing to 5.2 min.", "r²SCAN relaxation in a fixed cell, 5 runs (spin-polarised, cell with vacuum): from 26 s (14 atoms, 144 k-points, 4 steps) to 8.8 min (56 atoms, 24 k-points, 7 steps) on 16 vCPUs (Intel Xeon), summing to 19 min.", "r²SCAN single point, 8 runs (spin-polarised): from 11 s (14 atoms, 1,296 k-points) to 7.4 min (56 atoms, 54 k-points, cell with vacuum) on 16 vCPUs, summing to 18 min.", "Together these used 11 vCPU-hours.", "These runs were for 5 cuts of its faces together."]}}